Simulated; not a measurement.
{"formula": "Tm2Ni2Sn", "space_group": "P4/mbm", "property": "plasma frequency and Fermi velocity", "method": {"name": "r²SCAN", "program": "Our DFT code and BoltzTraP2 26.3.1", "known_error": "In our tests on 28 metals, its plasma frequencies missed the measured ones by 13% in the median and were mostly too high, most of all in the magnets Fe and FeSn, at 1.7 and 2.6 times the measured."}, "notes": ["BoltzTraP2 interpolated the bands from 1800 irreducible k-points. The sums over the Fermi surface are at 300 K, without spin–orbit coupling. The plasma frequency is Drude's, unscreened. All electrons are taken to have one mean free path λ, which isn't calculated. Correlations that make electrons heavier are left out.", "The remaining notes are on the crystal's structure and ground state.", "A real form can lie above another if it is made at high pressure or temperature. DFT can also misrank two forms, as r²SCAN puts rutile above anatase, and hcp Co above bcc.", "Tm is calculated as trivalent, with its 4f electrons held in the core, so their moment and levels are left out. Its PAW file is pslibrary's, regenerated with an added f projector that was set by agreement with VASP.", "The ground state's values with spin–orbit coupling are our DFT code's without it, plus the changes that VASP finds in r²SCAN, since our DFT code can't add it with our PAW files that hold 4f electrons in the core."], "values": {"plasma_frequency_eV": 4.23, "rms_fermi_velocity_1e5_m_per_s": 4.88, "resistivity_times_mean_free_path_1e-16_ohm_m2": 14.6, "lowest_plasma_frequency_eV": 3.38, "highest_plasma_frequency_eV": 5.57, "resistivity_times_mean_free_path_along_best_axis_1e-16_ohm_m2": 9.55, "resistivity_times_mean_free_path_along_worst_axis_1e-16_ohm_m2": 19.8}, "structure": {"cell": {"a": 7.244, "c": 3.574}, "sites": [["Tm", "4g", 0.1726, 0.6726, 0], ["Ni", "4h", 0.3792, 0.8792, 0.5], ["Sn", "2b", 0, 0, 0.5]], "relaxed_in": "r²SCAN", "starting_structure": "a calculated one from the Materials Project"}, "ground_state": {"method": "r²SCAN", "program": "our DFT code", "energy_above_hull_meV_per_atom": 18, "magnetic_order_without_4f_moments": "none"}, "notes_on_the_results": {"notes": ["The plasma frequency is 3.38 eV in the ab plane and 5.57 along c, with a root mean square of 4.23. On their own k-mesh, these sums have 0.54 states per eV and atom at the Fermi level.", "The resistivity times λ is 19.8 × 10⁻¹⁶ Ω m² in the ab plane and 9.55 along c, with a harmonic mean of 14.6.", "The remaining notes are on the crystal's structure and ground state.", "The crystal lies 18 meV per atom above another structure of this formula, one built by analogy with a form of Tm₂Ni₂Pb, in space group Cmmm."]}, "run_times": {"this_property": ["Our DFT code, r²SCAN single point with band energies (10 atoms, 224 k-points, bands at 54 k-points): 19 s on 4 vCPUs (AMD EPYC).", "Our DFT code, r²SCAN single point with band energies, 9 runs (10 atoms, 224 k-points): from 12 s (bands at 320 k-points) to 45 s (bands at 715 k-points) on 16 vCPUs (AMD EPYC), summing to 3.3 min.", "BoltzTraP2, band interpolation and Boltzmann transport, 5 runs (10 atoms): from 3 s (8 bands, 54 irreducible k-points) to 39 s (10 bands, 1,800 irreducible k-points) on 4 vCPUs (AMD EPYC), summing to 66 s.", "Together these used 58 vCPU-minutes."]}}